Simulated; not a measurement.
{"formula": "YAl", "space_group": "Cmcm", "property": "shifts of the vibrations at Γ with pressure", "method": {"name": "harmonic modes at Γ, from force constants by displacements in r²SCAN, in cells with 2% less and more volume, with the shape and atoms relaxed, in the same magnetic order", "program": "The DFT code, with our own scripts for the modes and their slopes", "known_error": "In our only test on a metal, Sb, the slope was nearly twice the measured one, while in 14 insulators without moments, half of 62 measured slopes, all under 10 cm⁻¹ per GPa, were met within 0.4."}, "notes": ["A Grüneisen parameter is −d ln ν/d ln V, and a slope is that times the frequency over the bulk modulus, both at zero pressure and 0 K.", "In our tests, two codes' Grüneisen parameters differed by up to 0.15 for lines above 170 cm⁻¹, and mostly by up to 0.4 for those from 90 to 150, and none under 90 was compared. For a line near 90 cm⁻¹ that pressure softens fast, they were −5.9 and −4.4.", "In our tests on 20 non-magnetic metals in r²SCAN, 1.5 times the k-points along each axis changed the highest line's Grüneisen parameter by 3% or less in 18, and by 10 and 14% in the other two.", "The k-points can move a metal's low modes far: in our tests a denser mesh raised one by half in one metal, and made a large imaginary one real in another."], "caution": "Some of these results are doubtful; see the notes after them.", "structure": {"cell": {"a": 4.372, "b": 11.16, "c": 4.193}, "sites": [["Y", "4c", 0, 0.1407, 0.25], ["Al", "4c", 0, 0.4286, 0.25]], "relaxed_in": "r²SCAN", "starting_structure": "a calculated one from the Materials Project"}, "values": {"highest_mode_slope_cm-1_per_GPa": 6.7, "highest_mode_gruneisen_parameter": 1.25, "least_gruneisen_parameter_of_modes_from_50_cm-1": 1.04, "modes": [{"frequency_cm-1": 123, "symmetry": "B1g", "allowed_in": "Raman", "gruneisen_parameter": 1.4, "slope_cm-1_per_GPa": 2.8, "kinetic_energy_and_motion": "Y 93%"}, {"frequency_cm-1": 125, "symmetry": "B3g", "allowed_in": "Raman", "gruneisen_parameter": 1.2, "slope_cm-1_per_GPa": 2.3, "kinetic_energy_and_motion": "Y 98%"}, {"frequency_cm-1": 132, "symmetry": "Ag", "allowed_in": "Raman", "gruneisen_parameter": 1.2, "slope_cm-1_per_GPa": 2.6, "kinetic_energy_and_motion": "Y 98%"}, {"frequency_cm-1": 206, "symmetry": "B2u", "allowed_in": "infrared", "gruneisen_parameter": 1.65, "slope_cm-1_per_GPa": 5.4, "kinetic_energy_and_motion": "Al 77%, Y 23%"}, {"frequency_cm-1": 215, "symmetry": "B1u", "allowed_in": "infrared", "gruneisen_parameter": 1.54, "slope_cm-1_per_GPa": 5.2, "kinetic_energy_and_motion": "Al 77%, Y 23%"}, {"frequency_cm-1": 218, "symmetry": "B3u", "allowed_in": "infrared", "gruneisen_parameter": 1.1, "slope_cm-1_per_GPa": 3.8, "kinetic_energy_and_motion": "Al 77%, Y 23%"}, {"frequency_cm-1": 233, "symmetry": "B1g", "allowed_in": "Raman", "gruneisen_parameter": 1.21, "slope_cm-1_per_GPa": 4.5, "kinetic_energy_and_motion": "Al 93%"}, {"frequency_cm-1": 296, "symmetry": "Ag", "allowed_in": "Raman", "gruneisen_parameter": 1.04, "slope_cm-1_per_GPa": 4.9, "kinetic_energy_and_motion": "Al 98%"}, {"frequency_cm-1": 339, "symmetry": "B3g", "allowed_in": "Raman", "gruneisen_parameter": 1.25, "slope_cm-1_per_GPa": 6.7, "kinetic_energy_and_motion": "Al 98%"}], "bulk_modulus_GPa": 63, "percent_change_of_axes_for_1_percent_of_volume": {"a": 0.51, "b": 0.24, "c": 0.25}}, "ground_state": {"method": "r²SCAN", "program": "dft", "energy_above_hull_meV_per_atom": 9, "magnetic_order": "ferromagnetic"}, "notes_on_the_results": {"notes": ["If it's really a metal, free electrons largely hide the infrared lines.", "A separate calculation of its harmonic spectrum, by frozen waves, found no imaginary mode at its own wavevectors.", "The remaining notes are on the crystal's structure and ground state.", "The crystal lies 9 meV per atom above another structure of this formula, one built by analogy with a form of TbAl, in space group Pbcm.", "DFT often gives a metal weak moments that the real one lacks, so this one's may not be real."]}, "run_times": {"this_property": ["r²SCAN relaxation in a fixed cell, 8 runs (4 atoms, 2,048 k-points, spin-polarised): from 14 s (1 step) to 22 s (2 steps) on 16 vCPUs (AMD EPYC), summing to 2.6 min.", "r²SCAN finite-difference Γ-point phonons with their ground state, 3 runs (4 atoms, 2,112 k-points, spin-polarised): 3.1 to 3.5 min each on 16 vCPUs (AMD EPYC), summing to 10 min.", "Together these used 3.4 vCPU-hours."]}}